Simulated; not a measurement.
{"property": "energy of a planar fault in a random alloy", "host": "Cu", "host_structure": "fcc", "alloy": "Cu(1−x)Pd(x) at x = 0.5", "fault": "intrinsic stacking fault on (1 1 1)", "series": ["The intrinsic stacking fault on (1 1 1) in fcc Cu(1−x)Pd(x)"], "definition": "The energy is the excess over the same cell before it slips, for each unit of area. It's the mean over six planes, each slipped in turn, with no atoms changing places, and so with no segregation. The alloy is taken as random, in the host's structure, and needn't be stable so.", "method": "r²SCAN, with plane waves and PAW, in a leaning periodic cell of 72 atoms with no vacuum, and one fault in its 13 Å. The cell is a special quasirandom one of our own making, with as many guests in each plane, annealed so that their pairs, and the changes in those on slipping, are near a random alloy's. Its volume and atoms were relaxed. After each slip the atoms and the cell's height relaxed again. The plane waves faded out smoothly about a cutoff of 450 eV, with Gaussian smearing of 0.2 eV, and energies are taken to zero width. It was relaxed on 3×3×2 k-points, and its energy is on 6×6×4. The DFT code's search for lower electronic states ran on each final structure, on the coarser mesh, and included magnetic ones. PBEsol and RPBE repeated every slip as single points on r²SCAN's structures, at 360 and 360 eV. The structures were scaled by 0.997 for PBEsol and 1.027 for RPBE, which brings the pure host to that functional's own volume. There is no spin–orbit coupling, and no vibration or temperature. r²SCAN took 3 such cells, from different seeds, and the energy is their mean. The other methods took the first alone, and add r²SCAN's change from that to the mean. The details below are the first's.", "known_errors": "The changes from the pure host missed their check against six measured alloys, of Cu, Ag, Ni and Ge. All fell, as measured, but five fell too far, and the median error was 91% (19 mJ/m²). In Cu that can take the energy below zero, where the measured ones stay positive. The one semiconductor was GeSi, whose measured change is within its own error. Real alloys needn't be random. Denser k-meshes moved three metallic alloys' energies by about 2 mJ/m² or less, which is up to a third of a small one. Six pure metals in this short cell were within 3 mJ/m² of their own records, which is 16% for Ag. Dilute cells from different seeds can be alike, and then understate the error. ", "fault_energy_mJ_per_m2": {"r2SCAN": 75.5, "PBEsol": 85.1, "RPBE": 66.3}, "agreement": "The methods agree on the sign. They span 18.8, or 25% of their mean size.", "by_cell_r2SCAN_mJ_per_m2": [74.9, 80.7, 70.8], "by_slip_mJ_per_m2": {"r2SCAN": [73.9, 73.8, 107, 69.5, 68.5, 56.4], "PBEsol": [84.5, 83.3, 112, 78.9, 79.1, 69.1], "RPBE": [68.2, 65.0, 88.2, 59.5, 62.1, 51.3]}, "standard_deviation_of_single_slips_r2SCAN_mJ_per_m2": 17.1, "at_the_fault_r2SCAN": {"on_the_coarser_mesh_mJ_per_m2": 71.1, "expansion_along_the_normal_ang": 0.03, "bonds_across_a_plane": {"Cu–Cu": {"count": 9.0, "mean_ang": 2.642}, "Cu–Pd": {"count": 18.0, "mean_ang": 2.659}, "Pd–Pd": {"count": 9.0, "mean_ang": 2.726}}}, "before_the_slip_r2SCAN": {"a_ang": 3.763, "a_over_the_host's": 1.0524, "bonds_in_the_cell": {"Cu–Cu": {"count": 108.0, "mean_ang": 2.628}, "Cu–Pd": {"count": 216.0, "mean_ang": 2.652}, "Pd–Pd": {"count": 108.0, "mean_ang": 2.717}}, "mean_bader_charges_e": {"Cu": 0.18, "Pd": -0.18}, "cell_ang": [[7.983, -4.609, 0.0], [0.0, 9.218, 0.0], [0.0, 0.0, 13.036]], "atoms_ang": ["Cu 1.292 0.757 1.119", "Pd 2.531 2.993 1.081", "Pd 4.011 0.758 1.000", "Pd 5.266 3.182 1.046", "Cu 6.635 0.726 1.093", "Pd -0.013 7.682 1.134", "Pd 1.275 5.337 1.160", "Pd 2.648 -1.525 1.071", "Cu 3.987 5.431 1.056", "Cu 5.340 -1.502 1.068", "Cu 6.676 -3.816 1.095", "Cu -0.071 3.030 1.140", "Cu 2.627 1.501 3.223", "Pd 3.887 3.838 3.262", "Pd 5.412 1.523 3.252", "Pd 6.746 3.893 3.325", "Cu -0.005 6.181 3.274", "Cu 1.337 -0.699 3.319", "Pd 2.560 6.162 3.392", "Pd 3.957 -0.733 3.302", "Pd 5.335 -3.026 3.143", "Cu 6.687 -0.761 3.193", "Cu 0.038 1.558 3.185", "Cu 1.264 3.794 3.239", "Cu 0.057 -0.032 5.458", "Pd 1.346 2.222 5.339", "Cu 2.637 -0.052 5.465", "Pd 3.992 2.235 5.434", "Pd 5.312 -0.034 5.533", "Cu 6.721 2.327 5.465", "Pd 0.044 4.699 5.322", "Cu 1.317 7.012 5.452", "Cu 2.654 4.605 5.469", "Cu 3.947 -2.295 5.478", "Pd 5.298 4.613 5.443", "Pd 6.656 -2.317 5.356", "Cu 1.387 0.722 7.569", "Pd 2.708 3.003 7.643", "Cu 3.960 0.691 7.635", "Pd 5.416 3.004 7.635", "Cu 6.653 0.761 7.603", "Cu 0.057 7.720 7.561", "Pd 1.345 5.496 7.555", "Cu 2.702 -1.490 7.548", "Pd 4.005 5.450 7.679", "Cu 5.296 -1.541 7.617", "Pd 6.718 -3.868 7.619", "Pd -0.005 3.107 7.565", "Cu 2.648 1.519 9.807", "Cu 4.049 3.860 9.811", "Pd 5.179 1.505 9.798", "Cu 6.639 3.857 9.802", "Pd -0.039 6.196 9.746", "Pd 1.443 -0.793 9.718", "Cu 2.682 6.146 9.780", "Cu 3.986 -0.812 9.698", "Cu 5.320 -3.115 9.802", "Pd 6.557 -0.810 9.763", "Pd 0.042 1.509 9.785", "Pd 1.398 3.848 9.795", "Pd 0.072 -0.016 11.978", "Cu 1.353 2.269 11.954", "Cu 2.692 0.051 11.902", "Cu 3.932 2.298 11.920", "Cu 5.297 -0.003 11.941", "Pd 6.574 2.304 11.955", "Pd -0.015 4.578 12.007", "Cu 1.333 6.895 11.934", "Pd 2.745 4.599 11.953", "Pd 3.975 -2.231 11.868", "Cu 5.337 4.628 11.912", "Pd 6.639 -2.340 12.036"]}, "run_times": ["r²SCAN relaxation of the perfect crystal, in the DFT code (1 atoms): 12 s on 8 vCPUs (AMD EPYC).", "r²SCAN relaxation and single point of the perfect alloy, in the DFT code, 3 runs (72 atoms): 683 to 804 s each on 16 vCPUs (AMD EPYC).", "r²SCAN relaxation and single point of the alloy, slipped on one plane, in the DFT code, 18 runs (72 atoms): 536 to 688 s each on 16 vCPUs (AMD EPYC).", "PBEsol search for the perfect crystal's volume, in the DFT code (1 atoms): 4 s on 8 vCPUs (AMD EPYC).", "PBEsol single points on r²SCAN's structures, in the DFT code, 7 runs (72 atoms): 194 to 277 s each on 16 vCPUs (AMD EPYC).", "RPBE search for the perfect crystal's volume, in the DFT code (1 atoms): 6 s on 8 vCPUs (AMD EPYC).", "RPBE single points on r²SCAN's structures, in the DFT code, 7 runs (72 atoms): 186 to 262 s each on 16 vCPUs (AMD EPYC)."]}